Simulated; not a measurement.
{"formula": "HfTiV4", "space_group": "F-43m", "property": "optical response and colour of a metal", "method": {"name": "r²SCAN", "program": "dft", "known_error": "In our tests on 21 metals, its reflectance near 633 nm missed the measured one by 4 percentage points in the median, but by 19 to 28 in copper, TiN and AuAl₂, and in an earlier test by 38 in VN."}, "notes": ["The spectrum is that of independent particles, without local fields or spin–orbit coupling. The free electrons' damping isn't calculated, but taken as 0.1 eV. The transitions between bands are smeared by 0.1 eV, and their lifetimes, which would smooth peaks and dips, are left out.", "A reflectance is a flat surface's at normal incidence, and the colour is that of its mirror reflection in daylight. They and ε are means over polarisations. The film is free-standing and has that mean ε, and the sunlight is AM1.5G. The sphere is far smaller than the wavelength, and a value for a range is a mean over photon energy.", "These are the figures of the magnetic order that is given, and can change much with that order. The plasma energy and colour can be far off if the moments are false. Its magnetic order, with its orbitals, has less symmetry than the structure, and so adds to any difference between polarisations. Domains, or warmth, would average that part out.", "The lowest plasmon is taken as the first energy at which ε₁ rises through zero with an ε₂ under 2, or under 5 if that zero is sharp. The strongest peak of energy loss can lie far higher. Over 8 eV ε₁ often grazes zero, so the plasmon can be many eV wide, and another zero could have counted. Its energy hasn't been tested against measurement.", "The remaining notes are on the crystal's structure and ground state.", "r²SCAN can give a metal moments that are too large, or that the real one lacks, and can choose the wrong order."], "caution": "The crystal's structure or ground state is in some doubt; see the notes after the results.", "values": {"unscreened_plasma_energy_of_free_electrons_eV": 2.05, "least_unscreened_plasma_energy_over_polarisations_eV": 1.55, "polarisation_of_plasmon_and_onset": "in the direction in which the crystal conducts best", "lowest_plasmon_eV": 9.37, "interband_onset_eV": null, "reflectance_percent": {"450 nm": 56, "550 nm": 60, "633 nm": 62, "650 nm": 62}, "permittivity_at_633_nm": {"ε1": -0.63, "ε2": 34}, "interband_ε2": {"0.5 eV": 91, "0.75 eV": 48, "1 eV": 39, "1.25 eV": 35, "1.5 eV": 32, "2 eV": 33, "3 eV": 20, "5 eV": 10}, "plasmonic_quality_−ε1/ε2_at_633_nm": 0.02, "colour_CIELAB": {"L*": 82, "a*": 1, "b*": 4, "C*": 4}, "sunlight_absorbed_by_an_opaque_piece_percent": 39, "daylight_through_a_10_nm_film_percent": 16, "absorption_of_a_small_sphere_in_water_um2_per_um3": {"400 to 700 nm": 11, "700 to 1350 nm": 3.9}, "mean_interband_ε2_from_800_to_2500_nm": 44}, "structure": {"cell": {"a": 7.276}, "sites": [["Hf", "4a", 0, 0, 0], ["Ti", "4c", 0.25, 0.25, 0.25], ["V", "16e", 0.6253, 0.6253, 0.6253]], "relaxed_in": "r²SCAN", "starting_structure": "a calculated one from the Alexandria database"}, "ground_state": {"method": "r²SCAN", "program": "dft", "energy_above_hull_meV_per_atom": 82, "magnetic_order": "antiferromagnetic", "kind_of_order_is_decided_in_this_method": false}, "notes_on_the_results": {"notes": ["The free electrons' plasma energy is 2.05 eV (2.3 at 36° from b, 2.3 at 41° from c and 1.5 at 55° from c). The plasmon is given for light polarised in the direction in which the crystal conducts best. That polarisation's ε₁ first rises through zero at 0.84 eV, but with an ε₂ of 46 that is too damped to count as a plasmon. The lowest zero that is sharp, or has little loss, is the plasmon at 9.37 eV.", "For light polarised in the direction in which the crystal conducts best, the ε₂ of the transitions between bands is already over 1 at 0.3 eV, the lowest energy that is looked at, so no onset is given. A clear window, in which it stays under 1 just above the plasmon, is looked for only where the plasmon lies under 5 eV.", "The absorption of a small sphere of it in water has no strong, clear peak between 0.5 and 5 eV, but rises to 51 μm² per μm³ by 5 eV. The sphere's plasmon needs ε₁ near −3.5 and a small ε₂.", "From 0.84 eV to 1.00 eV, ε₁ is negative for one polarisation and positive for another. But to count as hyperbolic it has to be larger in size than ε₂ in both, and no such range is 0.05 eV wide. Within that stretch it comes nearest at 0.94 eV, where ε is −2.2 + 39i at 55° from b and 2.2 + 43i at 35° from a.", "The remaining notes are on the crystal's structure and ground state.", "The magnetic order is undecided, since the lowest states are too close to rank with confidence.", "In its magnetic order, a distortion strains the crystal by up to 1.1% and shifts atoms by up to 0.03 Å, which is averaged out in the structure that is given."]}, "run_times": {"this_property": ["r²SCAN single point with independent-particle optics (12 atoms, 512 k-points, 209 bands, k·p interpolation between the k-points, spin-polarised): 3.9 min on 16 vCPUs (Intel Xeon)."]}}